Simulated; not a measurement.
{"formula": "Ta2Ir2GaSb", "space_group": "I-42d", "property": "relaxed structure and formation energy", "method": {"name": "r²SCAN", "program": "dft", "known_error": "On alloys and other crystals with few anions or none in our tests, it missed measured formation enthalpies by 0.05 eV per atom and volumes by 1.5% on average. Its competing phases and elements may have used one too. Put on one zero, their energies agreed within 0.13 meV per atom in nine of ten, but about one magnetic run in fifty ended in another state."}, "notes": ["A learned potential took the relaxation's first steps, and DFT finished it. No distortion of lower symmetry was looked for, except any that an order of spins or orbitals brings, so the crystal may be unstable against one.", "The values with spin–orbit coupling rest on a further run, with no atom moved. All the others leave it out.", "The hull is built from a list of measured and predicted phases of these elements, in the same method. Most of those were relaxed by a learned potential and then loosely by DFT, which in a few left the potential's cell as it was.", "In our tests the cohesive energies of 22 transition metals missed by 0.4 eV per atom on average, and a compound carries its elements' errors in proportion.", "Our list of phases has no other structure of this formula, so none was compared.", "In an intermetallic compound, boride, carbide or silicide of a transition metal, the gap in r²SCAN can be too wide as well as too narrow."], "values": {"formation_energy_eV_per_atom": -0.654, "energy_above_hull_meV_per_atom": 0, "cohesive_energy_eV_per_atom": 6.58, "band_gap_eV": 0.94, "gap_is_direct": true, "least_direct_gap_eV": 0.94, "density_g_per_cm3": 13.73, "volume_Å3_per_atom": 18.9, "magnetic_order": "none", "formation_energy_with_spin_orbit_eV_per_atom": -0.656, "band_gap_with_spin_orbit_eV": 0.91, "least_direct_gap_with_spin_orbit_eV": 0.91, "dimensions_of_bonding": 3, "is_polar": false, "nearest_neighbours_Å": {"Ta–Ir": 2.59, "Ir–Ga": 2.63, "Ir–Sb": 2.65}, "neighbours": {"Ta": "4 Ir (2 at 2.59 and 2 at 2.69 Å), 3 Ga (1 at 2.98 and 2 at 3.05 Å) and 3 Sb (2 at 3.05 and 1 at 3.11 Å)", "Ir": "4 Ta (2 at 2.59 and 2 at 2.69 Å), 2 Ga at 2.63 Å and 2 Sb at 2.65 Å", "Ga": "4 Ir at 2.63 Å and 6 Ta (2 at 2.98 and 4 at 3.05 Å)", "Sb": "4 Ir at 2.65 Å and 6 Ta (4 at 3.05 and 2 at 3.11 Å)"}, "lowest_mixture_of_other_formulas": [{"formula": "TaIrGa", "space_group": "P-62m", "share_of_atoms": 0.471, "formation_energy_eV_per_atom": -0.614, "structure_is_from": "OQMD"}, {"formula": "Ta4Ir5Sb5", "space_group": "I-4", "share_of_atoms": 0.467, "formation_energy_eV_per_atom": -0.583, "structure_is_from": "OQMD"}, {"formula": "Ta3Ir", "space_group": "Pm-3n", "share_of_atoms": 0.038, "formation_energy_eV_per_atom": -0.542, "structure_is_by_analogy": true}, {"formula": "Ta3Ga2", "space_group": "P4/mbm", "share_of_atoms": 0.024, "formation_energy_eV_per_atom": -0.364, "structure_is_from": "the Materials Project"}], "energy_above_that_mixture_meV_per_atom": -63}, "structure": {"cell": {"a": 6.103, "c": 12.18}, "sites": [["Ta", "8c", 0, 0, 0.2446], ["Ir", "8d", 0.247, 0.25, 0.125], ["Ga", "4a", 0, 0, 0], ["Sb", "4b", 0, 0, 0.5]], "relaxed_in": "r²SCAN", "before_relaxation": {"source": "a calculated one from the Open Quantum Materials Database", "space_group": "I-42d", "cell": {"a": 6.139, "c": 12.253}, "sites": [["Ta", "8c", 0, 0, 0.2445], ["Ir", "8d", 0.2469, 0.25, 0.125], ["Ga", "4a", 0, 0, 0], ["Sb", "4b", 0, 0, 0.5]]}}, "notes_on_the_results": {"notes": ["The formation energy is relative to bcc Ta, fcc Ir, α-Ga and rhombohedral Sb.", "The relaxed crystal is itself among the listed phases, one from OQMD.", "No moments survive from a start with parallel spins.", "The band gap is direct, at Γ."]}, "run_times": {"relaxation_and_ground_state": ["The learned potential PET-MAD, first guess at the structure, which DFT may not use (12 atoms): 10 s on 4 vCPUs (Intel Xeon).", "r²SCAN single point, 4 runs (12 atoms): from 13 s (75 k-points) to 28 s (6×6×6 k-mesh) on 4 vCPUs (AMD EPYC), summing to 89 s.", "r²SCAN relaxation (12 atoms, 75 k-points, 6 steps): 26 s on 4 vCPUs (AMD EPYC).", "r²SCAN single point with band energies, 2 runs (12 atoms, 5×5×5 k-mesh): 15 s (bands at 3 k-points) and 38 s (bands at 70 k-points) on 4 vCPUs (AMD EPYC).", "r²SCAN+SOC single point with band energies (12 atoms, 75 k-points, bands at 8 k-points): 19 s on 16 vCPUs (AMD EPYC).", "Together these used 17 vCPU-minutes."]}}